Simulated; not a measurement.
{"series": "Binding of C₂H₃O₂⁻, to give La(III) with n × acetate, at a net charge of +3 − n", "what_changes": "the number of ligands, n", "about": "These values are gathered from the members' own records, and the series may have further members that aren't given here. A pair of members is compared in the methods that have both. The methods disagree on it if two put it in opposite orders, each by more than any stated margin, and it's otherwise too close to tell if one is within that margin. Signs are counted likewise. A percentage is null where the mean size is within the margin. Agreement between methods doesn't show that they're right.", "quantities": [{"quantity": "log₁₀ K of binding, with 12 outer waters", "methods_and_checks": ["Single points in def2-TZVPD and SMD water, with any CCSD(T) in a local approximation (DLPNO) and near its basis limit, on B3LYP-D4's structures and vibrations of the lowest forms that a learned potential proposed, at 25 °C. Any CCSD(T) has ωB97M-V's outer waters. All methods share their arrangements, which scatter by about 6 kJ/mol a solute, so small differences between members may be chance. Against 553 binding constants that were measured, or follow from measured constants, ωB97M-V's values with 12 outer waters were 2.5 powers of ten off on average (50% of their mean size), with a mean error of +1.8. The other methods' average misses were: PBE0-D3(BJ) 3.3, r²SCAN-D4 2.9, CCSD(T) 2.5 (on 131). Between like-charged cases that differ only in the ion or the ligand, the 2741 changes were off by 67% of their measured mean size, and 92% of the 1754 of a power of ten or more had the right sign. Within one oxidation state, the 2708 changes were off by 67% of their measured mean size, and 92% of the 1736 of a power of ten or more had the right sign. The check of ωB97M-V, whose marks were 2 powers of ten, 50% and 85%, was missed."], "members": [{"member": "n = 1", "note": "[La(H₂O)₉]³⁺ + C₂H₃O₂⁻ ⇌ [La(C₂H₃O₂)(H₂O)₈]²⁺ + H₂O.", "ωB97M-V": 1.2, "PBE0-D3(BJ)": 2.6, "r²SCAN-D4": 1.8}, {"member": "n = 2", "note": "[La(C₂H₃O₂)(H₂O)₈]²⁺ + C₂H₃O₂⁻ ⇌ [La(C₂H₃O₂)₂(H₂O)₅]⁺ + 3 H₂O.", "ωB97M-V": 3.3, "PBE0-D3(BJ)": 3.4, "r²SCAN-D4": 2.8}], "agreement": {"margin": 0.5, "all methods": {"on_each_member's_sign": {"agree": 2, "disagree": 0}, "on_each_pair's_order": {"agree": 1, "disagree": 0}}, "PBE0-D3(BJ) against ωB97M-V": {"on_each_member's_sign": {"agree": 2, "disagree": 0}, "on_each_pair's_order": {"agree": 1, "disagree": 0}, "mean_difference": 0.75, "mean_absolute_difference_as_percent_of_the_mean_size": 33.3, "mean_absolute_difference_in_changes_between_members_as_percent_of_their_mean_size": 61.9}, "r²SCAN-D4 against ωB97M-V": {"on_each_member's_sign": {"agree": 2, "disagree": 0}, "on_each_pair's_order": {"agree": 1, "disagree": 0}, "mean_difference": 0.05, "mean_absolute_difference_as_percent_of_the_mean_size": 24.4, "mean_absolute_difference_in_changes_between_members_as_percent_of_their_mean_size": 52.4}}}, {"quantity": "log₁₀ K of binding, with no outer waters", "methods_and_checks": ["Single points in def2-TZVPD and SMD water, with any CCSD(T) in a local approximation (DLPNO) and near its basis limit, on B3LYP-D4's structures and vibrations of the lowest forms that a learned potential proposed, at 25 °C. Each species' form was chosen by ωB97M-V, allowing for outer waters, and so needn't be its lowest without them, or in another method. Against 553 binding constants that were measured, or follow from measured constants, ωB97M-V's values with no outer waters were 9.3 powers of ten off on average (185% of their mean size), with a mean error of +9.3. The other methods' average misses were: PBE0-D3(BJ) 10.0, r²SCAN-D4 10.1, LC-ωPBE-D3(BJ) 10.4, CCSD(T) 9.1 (on 188). Between like-charged cases that differ only in the ion or the ligand, the 2741 changes were off by 121% of their measured mean size, and 93% of the 1754 of a power of ten or more had the right sign. Within one oxidation state, the 2708 changes were off by 120% of their measured mean size, and 93% of the 1736 of a power of ten or more had the right sign. The check of ωB97M-V, whose marks were 2 powers of ten, 50% and 85%, was missed."], "members": [{"member": "n = 1", "note": "[La(H₂O)₉]³⁺ + C₂H₃O₂⁻ ⇌ [La(C₂H₃O₂)(H₂O)₈]²⁺ + H₂O.", "ωB97M-V": 5.6, "PBE0-D3(BJ)": 5.9, "r²SCAN-D4": 6.4, "LC-ωPBE-D3(BJ)": 5.1}, {"member": "n = 2", "note": "[La(C₂H₃O₂)(H₂O)₈]²⁺ + C₂H₃O₂⁻ ⇌ [La(C₂H₃O₂)₂(H₂O)₅]⁺ + 3 H₂O.", "ωB97M-V": 7.2, "PBE0-D3(BJ)": 6.5, "r²SCAN-D4": 6.3, "LC-ωPBE-D3(BJ)": 7.8}], "agreement": {"margin": 0.5, "all methods": {"on_each_member's_sign": {"agree": 2, "disagree": 0}, "on_each_pair's_order": {"agree": 0, "disagree": 0, "too_close_to_tell": 1}}, "PBE0-D3(BJ) against ωB97M-V": {"on_each_member's_sign": {"agree": 2, "disagree": 0}, "on_each_pair's_order": {"agree": 1, "disagree": 0}, "mean_difference": -0.2, "mean_absolute_difference_as_percent_of_the_mean_size": 7.8, "mean_absolute_difference_in_changes_between_members_as_percent_of_their_mean_size": 62.5}, "r²SCAN-D4 against ωB97M-V": {"on_each_member's_sign": {"agree": 2, "disagree": 0}, "on_each_pair's_order": {"agree": 0, "disagree": 0, "too_close_to_tell": 1}, "mean_difference": -0.05, "mean_absolute_difference_as_percent_of_the_mean_size": 13.3, "mean_absolute_difference_in_changes_between_members_as_percent_of_their_mean_size": 106.3}, "LC-ωPBE-D3(BJ) against ωB97M-V": {"on_each_member's_sign": {"agree": 2, "disagree": 0}, "on_each_pair's_order": {"agree": 1, "disagree": 0}, "mean_difference": 0.05, "mean_absolute_difference_as_percent_of_the_mean_size": 8.6, "mean_absolute_difference_in_changes_between_members_as_percent_of_their_mean_size": 68.7}}}, {"quantity": "the product's shortest bond from the centre to that ligand, in Å", "methods_and_checks": ["B3LYP-D4 in C-PCM water, with no outer waters. Each species' form was chosen by ωB97M-V, allowing for outer waters, and so needn't be its lowest without them, or in another method."], "members": [{"member": "n = 1", "note": "In [La(C₂H₃O₂)(H₂O)₈]²⁺.", "B3LYP-D4": 2.588}, {"member": "n = 2", "note": "In [La(C₂H₃O₂)₂(H₂O)₅]⁺.", "B3LYP-D4": 2.629}]}]}